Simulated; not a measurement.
{"formula": "CrSnVO6", "space_group": "P4_2nm", "property": "relaxed structure and formation energy", "method": {"name": "r²SCAN+U (U = 1 eV on Cr and 1 eV on V)", "program": "dft", "known_error": "On oxides and halides with a U in our tests, it missed measured formation enthalpies by 0.03 eV per atom and volumes by 1% on average. Its competing phases and elements may have used any of our builds. Put on one zero, their energies agreed within 0.13 meV per atom in nine of ten, but about one magnetic run in fifty ended in another state."}, "notes": ["A learned potential took the relaxation's first steps, and DFT finished it. No distortion of lower symmetry was looked for, except any that an order of spins or orbitals brings, so the crystal may be unstable against one.", "The values with spin–orbit coupling rest on a further run, with no atom moved and the spins started along c. All the others leave it out.", "The hull is built from a list of measured and predicted phases of these elements, in the same method. Most of those were relaxed by a learned potential and then loosely by DFT, which in a few left the potential's cell as it was.", "The energies of the metals with a U, and of O₂, F₂ and Cl₂, each have a shift that is fitted to measured formation enthalpies.", "A label such as O1 counts that element's sites, in the structure's order.", "Our list of phases has no other structure of this formula, so none was compared.", "Its gap is called direct or indirect in the zone of the magnetic cell, which is twice as large as the crystal's primitive cell and folds its bands.", "In our tests on oxides, the gap in r²SCAN with a U missed measured ones by 0.5 eV on average, and was about as often too wide as too narrow.", "r²SCAN+U can choose the wrong magnetic order, or give one to a crystal that really has none."], "structure": {"cell": {"a": 4.593, "c": 8.989}, "sites": [["Cr", "2a", 0, 0, 0], ["Sn", "2a", 0, 0, 0.3316], ["V", "2a", 0, 0, 0.6664], ["O", "4c", 0.1848, 0.1848, 0.8247], ["O", "4c", 0.1958, 0.1958, 0.512], ["O", "4c", 0.2062, 0.2062, 0.1607]], "relaxed_in": "r²SCAN+U (U = 1 eV on Cr and 1 eV on V)", "before_relaxation": {"source": "a calculated one from the Alexandria database", "space_group": "P4_2nm", "cell": {"a": 4.671, "c": 9.142}, "sites": [["Cr", "2a", 0, 0, 0], ["Sn", "2a", 0, 0, 0.3316], ["V", "2a", 0, 0, 0.6673], ["O", "4c", 0.185, 0.185, 0.8238], ["O", "4c", 0.194, 0.194, 0.5113], ["O", "4c", 0.2061, 0.2061, 0.1617]]}}, "values": {"formation_energy_eV_per_atom": -2.142, "energy_above_hull_meV_per_atom": 92, "band_gap_eV": 0.79, "gap_is_direct": true, "least_direct_gap_eV": 0.79, "density_g_per_cm3": 5.56, "volume_Å3_per_atom": 10.54, "magnetic_order": "antiferromagnetic", "kind_of_order_is_decided_in_this_method": true, "net_moment_μB_per_formula_unit": 0.0, "formation_energy_with_spin_orbit_eV_per_atom": -2.139, "band_gap_with_spin_orbit_eV": 0.79, "dimensions_of_bonding": 3, "is_polar": true, "nearest_neighbours_Å": {"V–O": 1.86, "Cr–O": 1.97, "Sn–O": 2.04}, "neighbours": {"Cr": "6 O (2 at 1.97 and 4 at 1.98 Å) [CrO₆ octahedron, angles 75 to 100°]", "Sn": "6 O (2 at 2.04, 2 at 2.05 and 2 at 2.06 Å) [SnO₆ octahedron, angles 76 to 101°]", "V": "6 O (2 at 1.86, 2 at 1.88 and 2 at 1.91 Å) [VO₆ octahedron, angles 80 to 97°]", "O1": "1 V at 1.86 Å, 1 Cr at 1.98 Å and 1 Sn at 2.05 Å", "O2": "1 V at 1.88 Å, 1 Cr at 1.98 Å and 1 Sn at 2.06 Å", "O3": "1 V at 1.91 Å, 1 Cr at 1.97 Å and 1 Sn at 2.04 Å"}, "shortest_distances_of_other_pairs_Å": {"Cr–Sn": 2.98, "Cr–V": 3.0, "Sn–V": 3.01}, "lowest_mixture_of_other_formulas": [{"formula": "CrVO4", "space_group": "Cmcm", "share_of_atoms": 0.667, "formation_energy_eV_per_atom": -2.367, "structure_is_from": "the Materials Project"}, {"formula": "SnO2", "space_group": "P4_2/mnm", "share_of_atoms": 0.333, "formation_energy_eV_per_atom": -1.968, "structure_is_from": "the Materials Project"}], "energy_above_that_mixture_meV_per_atom": 92}, "notes_on_the_results": {"notes": ["Through its 6 O, Cr shares edges with 1 Sn and 1 V, and corners with 4 Sn and 4 V. Through its 6 O, Sn shares edges with 1 Cr and 1 V, and corners with 4 Cr and 4 V. Through its 6 O, V shares edges with 1 Cr and 1 Sn, and corners with 4 Cr and 4 Sn.", "The formation energy is relative to Cr's fitted energy, grey Sn, V's fitted energy and O₂'s fitted energy.", "Occupations of the d shells' natural orbitals, out of 1 for each spin, with U = 1 eV on Cr and 1 eV on V: Cr, majority 0.98, 0.96, 0.95, 0.31, 0.30 and minority 0.24 × 2, 0.10 × 2, 0.07; V, majority 0.38, 0.37, 0.32, 0.30, 0.20 and minority 0.38, 0.37, 0.31, 0.25, 0.18."]}, "run_times": {"relaxation_and_ground_state": ["The learned potential PET-OMat, first guess at the structure, which DFT may not use (18 atoms): 10 s on 4 vCPUs (AMD EPYC).", "r²SCAN+U single point, 7 runs (18 atoms): from 16 s (100 k-points, light settings) to 42 s (192 k-points, spin-polarised) on 4 vCPUs (AMD EPYC), summing to 3.3 min.", "r²SCAN+U single point, 8 runs (spin-polarised): from 16 s (36 atoms, 75 k-points, light settings) to 45 s (36 atoms, 128 k-points) on 16 vCPUs (AMD EPYC), summing to 3.4 min.", "r²SCAN+U relaxation (18 atoms, 100 k-points, spin-polarised, 6 steps): 24 s on 16 vCPUs (AMD EPYC).", "r²SCAN+U single point with band energies, 3 runs (36 atoms, spin-polarised): from 20 s (32 k-points, bands at 7 k-points) to 59 s (128 k-points, bands at 38 k-points) on 16 vCPUs (AMD EPYC), summing to 1.8 min.", "r²SCAN+U+SOC single point with band energies (36 atoms, 32 k-points, bands at 7 k-points): 3.3 min on 16 vCPUs (AMD EPYC).", "Together these used 2.6 vCPU-hours."]}}